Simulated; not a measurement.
{"series": "Loss of an alkene from OiPr in M(NMe2)3(OiPr), in the gas", "what_changes": "the central atom, M", "about": "These values are gathered from the members' own records, and the series may have further members that aren't given here. A pair of members is compared in the methods that have both. The methods disagree on it if two put it in opposite orders, each by more than any stated margin, and it's otherwise too close to tell if one is within that margin. Signs are counted likewise. A percentage is null where the mean size is within the margin. Agreement between methods doesn't show that they're right.", "quantities": [{"quantity": "the reaction's enthalpy at 298 K, in kJ/mol", "methods_and_checks": ["Single points, in Gaussian bases, on PBE0-D3(BJ) structures, with shared vibrational and spin–orbit terms. CCSD(T) is in a triple-zeta basis, with MP2's correction to quadruple zeta. A member may never have been made. The check that follows covers only the members that are marked as within it. On 16 measured enthalpies of reductive elimination (of H2, CH4, SiH4 or a halogen, mostly from groups 13 and 14), ωB97M-V is off by a mean of 11 kJ/mol (3.7%), and passes the marks that were set beforehand."], "members": [{"member": "Ti(NMe2)3(OiPr)", "ωB97M-V": 71.0, "PBE0-D3(BJ)": 81.7, "r²SCAN-D4": 75.7, "ωB97M(2)": 75.8, "CCSD(T)": 72.9}, {"member": "Zr(NMe2)3(OiPr)", "ωB97M-V": 69.1, "PBE0-D3(BJ)": 80.0, "r²SCAN-D4": 74.3, "ωB97M(2)": 72.8, "CCSD(T)": 69.5}, {"member": "Hf(NMe2)3(OiPr)", "ωB97M-V": 69.0, "PBE0-D3(BJ)": 79.0, "r²SCAN-D4": 73.2, "ωB97M(2)": 73.3, "CCSD(T)": 68.9}, {"member": "Si(NMe2)3(OiPr)", "ωB97M-V": 67.5, "PBE0-D3(BJ)": 73.5, "r²SCAN-D4": 68.6, "ωB97M(2)": 68.0, "CCSD(T)": 63.4}], "agreement": {"margin": 4.0, "all methods": {"on_each_member's_sign": {"agree": 4, "disagree": 0}, "on_each_pair's_order": {"agree": 0, "disagree": 0, "too_close_to_tell": 6}}, "PBE0-D3(BJ) against ωB97M-V": {"on_each_member's_sign": {"agree": 4, "disagree": 0}, "on_each_pair's_order": {"agree": 0, "disagree": 0, "too_close_to_tell": 6}, "mean_difference": 9.4, "mean_absolute_difference_as_percent_of_the_mean_size": 13.6, "mean_absolute_difference_in_changes_between_members_as_percent_of_their_mean_size": null}, "r²SCAN-D4 against ωB97M-V": {"on_each_member's_sign": {"agree": 4, "disagree": 0}, "on_each_pair's_order": {"agree": 0, "disagree": 0, "too_close_to_tell": 6}, "mean_difference": 3.8, "mean_absolute_difference_as_percent_of_the_mean_size": 5.5, "mean_absolute_difference_in_changes_between_members_as_percent_of_their_mean_size": null}, "ωB97M(2) against ωB97M-V": {"on_each_member's_sign": {"agree": 4, "disagree": 0}, "on_each_pair's_order": {"agree": 0, "disagree": 0, "too_close_to_tell": 6}, "mean_difference": 3.32, "mean_absolute_difference_as_percent_of_the_mean_size": 4.8, "mean_absolute_difference_in_changes_between_members_as_percent_of_their_mean_size": null}, "CCSD(T) against ωB97M-V": {"on_each_member's_sign": {"agree": 4, "disagree": 0}, "on_each_pair's_order": {"agree": 0, "disagree": 0, "too_close_to_tell": 6}, "mean_difference": -0.475, "mean_absolute_difference_as_percent_of_the_mean_size": 2.3, "mean_absolute_difference_in_changes_between_members_as_percent_of_their_mean_size": null}}}, {"quantity": "the saddle point's enthalpy over the separate reactants at 298 K, in kJ/mol", "methods_and_checks": ["Single points, in Gaussian bases, on PBE0-D3(BJ) structures, with shared vibrational and spin–orbit terms. CCSD(T) is in a triple-zeta basis, with MP2's correction to quadruple zeta. A member may never have been made. The check that follows covers only the members that are marked as within it. A check on 9 measured activation energies (of β-hydride elimination from alkyls of B, Al and Ga, and of the decay of SiH4, Si2H6 and GeH4) missed its marks, as only 5 gave a saddle in PBE0. With ωB97M-V added for such saddles, 9 of the same cases give one, and ωB97M-V is off by a mean of 10 kJ/mol (6.3%), and most on Si2H6, whose saddle lies under its products. Its changes between like molecules are 83% off, and too few are clear for a verdict."], "members": [{"member": "Ti(NMe2)3(OiPr)", "ωB97M-V": 263.8, "PBE0-D3(BJ)": 258.6, "r²SCAN-D4": 241.6, "ωB97M(2)": 263.2, "CCSD(T)": 268.1}, {"member": "Zr(NMe2)3(OiPr)", "ωB97M-V": 269.8, "PBE0-D3(BJ)": 262.9, "r²SCAN-D4": 247.0, "ωB97M(2)": 269.1, "CCSD(T)": 274.1}, {"member": "Hf(NMe2)3(OiPr)", "ωB97M-V": 270.1, "PBE0-D3(BJ)": 264.4, "r²SCAN-D4": 247.9, "ωB97M(2)": 269.6, "CCSD(T)": 275.2}, {"member": "Si(NMe2)3(OiPr)", "ωB97M-V": 258.2, "PBE0-D3(BJ)": 251.9, "r²SCAN-D4": 235.7, "ωB97M(2)": 260.4, "CCSD(T)": 264.4}], "agreement": {"margin": 4.0, "all methods": {"on_each_member's_sign": {"agree": 4, "disagree": 0}, "on_each_pair's_order": {"agree": 4, "disagree": 0, "too_close_to_tell": 2}}, "PBE0-D3(BJ) against ωB97M-V": {"on_each_member's_sign": {"agree": 4, "disagree": 0}, "on_each_pair's_order": {"agree": 5, "disagree": 0, "too_close_to_tell": 1}, "mean_difference": -6.03, "mean_absolute_difference_as_percent_of_the_mean_size": 2.3, "mean_absolute_difference_in_changes_between_members_as_percent_of_their_mean_size": 13.7}, "r²SCAN-D4 against ωB97M-V": {"on_each_member's_sign": {"agree": 4, "disagree": 0}, "on_each_pair's_order": {"agree": 5, "disagree": 0, "too_close_to_tell": 1}, "mean_difference": -22.4, "mean_absolute_difference_as_percent_of_the_mean_size": 8.4, "mean_absolute_difference_in_changes_between_members_as_percent_of_their_mean_size": 5.0}, "ωB97M(2) against ωB97M-V": {"on_each_member's_sign": {"agree": 4, "disagree": 0}, "on_each_pair's_order": {"agree": 4, "disagree": 0, "too_close_to_tell": 2}, "mean_difference": 0.1, "mean_absolute_difference_as_percent_of_the_mean_size": 0.4, "mean_absolute_difference_in_changes_between_members_as_percent_of_their_mean_size": 21.1}, "CCSD(T) against ωB97M-V": {"on_each_member's_sign": {"agree": 4, "disagree": 0}, "on_each_pair's_order": {"agree": 4, "disagree": 0, "too_close_to_tell": 2}, "mean_difference": 4.97, "mean_absolute_difference_as_percent_of_the_mean_size": 1.9, "mean_absolute_difference_in_changes_between_members_as_percent_of_their_mean_size": 15.6}}}]}